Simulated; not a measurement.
{"formula": "CaAlGe", "space_group": "P6_3/mmc", "property": "relaxed structure and formation energy", "method": {"name": "r²SCAN", "program": "dft", "known_error": "On alloys and other crystals with few anions or none in our tests, it missed measured formation enthalpies by 0.05 eV per atom and volumes by 1.5% on average. Its competing phases and elements may have used any of our builds. Put on one zero, their energies agreed within 0.13 meV per atom in nine of ten, but about one magnetic run in fifty ended in another state."}, "notes": ["A learned potential took the relaxation's first steps, and DFT finished it. No distortion of lower symmetry was looked for, except any that an order of spins or orbitals brings, so the crystal may be unstable against one.", "The hull is built from a list of measured and predicted phases of these elements, in the same method. Most of those were relaxed by a learned potential and then loosely by DFT, which in a few left the potential's cell as it was.", "The states at the Fermi level are averaged over about 0.1 eV.", "A label such as Ca1 counts that element's sites, in the structure's order.", "The formation energy is relative to fcc Ca, fcc Al and diamond Ge."], "values": {"formation_energy_eV_per_atom": -0.547, "energy_above_hull_meV_per_atom": 17, "cohesive_energy_eV_per_atom": 3.73, "band_gap_eV": 0.0, "states_at_fermi_level_per_eV_per_atom": 0.2, "unenhanced_sommerfeld_coefficient_mJ_per_K2_per_mol_of_atoms": 0.47, "density_g_per_cm3": 3.44, "volume_Å3_per_atom": 22.46, "magnetic_order": "none", "dimensions_of_bonding": 3, "is_polar": false, "nearest_neighbours_Å": {"Al–Ge": 2.52, "Ca–Al": 3.02, "Ca–Ge": 3.14}, "neighbours": {"Ca1": "6 Ge at 3.14 Å and 6 Al at 3.54 Å", "Ca2": "6 Al at 3.02 Å and 6 Ge at 3.40 Å", "Al": "3 Ge at 2.52 Å, 6 Ca (3 at 3.02 and 3 at 3.54 Å) and 1 Al at 3.54 Å", "Ge": "3 Al at 2.52 Å and 6 Ca (3 at 3.14 and 3 at 3.40 Å)"}, "lowest_mixture_of_other_formulas": [{"formula": "Ca3Al2Ge3", "space_group": "Pnma", "share_of_atoms": 0.667, "formation_energy_eV_per_atom": -0.628, "structure_is_from": "the Materials Project"}, {"formula": "CaAl2Ge2", "space_group": "P-3m1", "share_of_atoms": 0.208, "formation_energy_eV_per_atom": -0.481, "structure_is_from": "the Materials Project"}, {"formula": "CaAl2", "space_group": "Fd-3m", "share_of_atoms": 0.125, "formation_energy_eV_per_atom": -0.363, "structure_is_from": "the Materials Project"}], "energy_above_that_mixture_meV_per_atom": 17}, "structure": {"cell": {"a": 4.237, "c": 17.334}, "sites": [["Ca", "2a", 0, 0, 0], ["Ca", "2b", 0, 0, 0.25], ["Al", "4f", "1/3", "2/3", 0.148], ["Ge", "4f", "1/3", "2/3", 0.6134]], "relaxed_in": "r²SCAN", "before_relaxation": {"source": "a calculated one from the Alexandria database", "space_group": "P6_3/mmc", "cell": {"a": 4.278, "c": 17.14}, "sites": [["Ca", "2a", 0, 0, 0], ["Ca", "2b", 0, 0, 0.25], ["Al", "4f", "1/3", "2/3", 0.1484], ["Ge", "4f", "1/3", "2/3", 0.6132]]}}, "notes_on_the_results": {"notes": ["Another structure of this formula, one built by analogy with a form of CaAlSi, in space group P-6m2, lies 9 meV per atom above the crystal.", "The relaxed crystal is itself among the listed phases, one built by analogy with a form of CaGaGe.", "No moments survive from a start with parallel spins.", "Its electrons could fill whole bands, but these overlap the next by at least 1.11 eV."]}, "run_times": {"relaxation_and_ground_state": ["The learned potential PET-MAD, first guess at the structure, which DFT may not use (12 atoms): 11 s on 4 vCPUs (AMD EPYC).", "r²SCAN single point, 4 runs (12 atoms): from 9 s (162 k-points, light settings) to 18 s (54 k-points, spin-polarised) on 4 vCPUs (AMD EPYC), summing to 57 s.", "r²SCAN relaxation (12 atoms, 243 k-points, 6 steps): 12 s on 16 vCPUs (AMD EPYC).", "r²SCAN single point with band energies (12 atoms, 243 k-points, bands at 96 k-points): 12 s on 16 vCPUs (AMD EPYC).", "Together these used 11 vCPU-minutes."]}}